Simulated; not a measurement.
{"formula": "CuMg30AlO32", "space_group": "P4/mmm", "property": "relaxed structure and formation energy", "method": {"name": "r²SCAN", "program": "dft", "known_error": "On oxides and halides in our tests, it missed measured formation enthalpies by 0.07 eV per atom and volumes by 1% on average. Its competing phases and elements may have used any of our builds. Put on one zero, their energies agreed within 0.13 meV per atom in nine of ten, but about one magnetic run in fifty ended in another state."}, "notes": ["A learned potential took the relaxation's first steps, and DFT finished it. No distortion of lower symmetry was looked for, except any that an order of spins or orbitals brings, so the crystal may be unstable against one.", "The hull is built from a list of measured and predicted phases of these elements, in the same method. Most of those were relaxed by a learned potential and then loosely by DFT, which in a few left the potential's cell as it was.", "In our tests the cohesive energies of 22 transition metals missed by 0.4 eV per atom on average, and a compound carries its elements' errors in proportion.", "A label such as Mg1 counts that element's sites, in the structure's order.", "The formation energy is relative to fcc Cu, hcp Mg, fcc Al and O₂ molecules.", "The relaxed crystal is itself among the listed phases, one from the Materials Project.", "r²SCAN binds monovalent Cu in oxides too weakly against divalent Cu and the metal, by about 0.1 eV for each Cu atom in our test against measurement. So it makes Cu₂O unstable against CuO and Cu, though the real one is stable.", "r²SCAN puts Cu's and Ag's filled d levels too high, so such a compound's gap is typically 0.8 to 1.5 eV too narrow, and can close."], "caution": "Some of these results are doubtful; see the notes after them.", "structure": {"cell": {"a": 8.411, "c": 8.4}, "sites": [["Cu", "1a", 0, 0, 0], ["Mg", "1b", 0, 0, 0.5], ["Mg", "1d", 0.5, 0.5, 0.5], ["Mg", "2e", 0, 0.5, 0.5], ["Mg", "2f", 0, 0.5, 0], ["Mg", "4j", 0.2463, 0.2463, 0], ["Mg", "4k", 0.2488, 0.2488, 0.5], ["Mg", "8s", 0.2471, 0, 0.2478], ["Mg", "8t", 0.2484, 0.5, 0.2501], ["Al", "1c", 0.5, 0.5, 0], ["O", "2g", 0, 0, 0.2615], ["O", "2h", 0.5, 0.5, 0.2363], ["O", "4i", 0, 0.5, 0.2499], ["O", "4l", 0.2658, 0, 0], ["O", "4m", 0.2526, 0, 0.5], ["O", "4n", 0.2673, 0.5, 0], ["O", "4o", 0.2532, 0.5, 0.5], ["O", "8r", 0.2505, 0.2505, 0.2494]], "relaxed_in": "r²SCAN", "before_relaxation": {"source": "a calculated one from the Materials Project", "space_group": "P4/mmm", "cell": {"a": 8.511, "c": 8.505}, "sites": [["Cu", "1a", 0, 0, 0], ["Mg", "1b", 0, 0, 0.5], ["Mg", "1d", 0.5, 0.5, 0.5], ["Mg", "2e", 0, 0.5, 0.5], ["Mg", "2f", 0, 0.5, 0], ["Mg", "4j", 0.2463, 0.2463, 0], ["Mg", "4k", 0.2486, 0.2486, 0.5], ["Mg", "8s", 0.2469, 0, 0.2479], ["Mg", "8t", 0.2484, 0.5, 0.2502], ["Al", "1c", 0.5, 0.5, 0], ["O", "2g", 0, 0, 0.2621], ["O", "2h", 0.5, 0.5, 0.236], ["O", "4i", 0, 0.5, 0.2499], ["O", "4l", 0.2659, 0, 0], ["O", "4m", 0.2525, 0, 0.5], ["O", "4n", 0.2674, 0.5, 0], ["O", "4o", 0.253, 0.5, 0.5], ["O", "8r", 0.2504, 0.2504, 0.2496]]}}, "values": {"formation_energy_eV_per_atom": -2.899, "energy_above_hull_meV_per_atom": 31, "cohesive_energy_eV_per_atom": 5.24, "band_gap_eV": 1.84, "density_g_per_cm3": 3.72, "volume_Å3_per_atom": 9.29, "magnetic_order": "none", "dimensions_of_bonding": 3, "is_polar": false, "nearest_neighbours_Å": {"Al–O": 1.96, "Mg–O": 1.97, "Cu–O": 2.2}, "neighbours": {"Cu": "6 O (2 at 2.20 and 4 at 2.24 Å) [CuO₆ octahedron]", "Mg1, Mg3, Mg4, Mg5, Mg6, Mg7 and Mg8": "6 O at 1.97 to 2.25 Å [MgO₆ octahedron, uneven bonds, angles 81 to 99°]", "Mg2": "6 O (4 at 2.08 and 2 at 2.22 Å) [MgO₆ octahedron]", "Al": "6 O (4 at 1.96 and 2 at 1.99 Å) [AlO₆ octahedron]", "O1 and O4": "5 Mg at 1.97 to 2.09 Å and 1 Cu at 2.20 to 2.24 Å", "O2 and O6": "1 Al at 1.96 to 1.99 Å and 5 Mg at 2.11 to 2.25 Å", "O3, O5, O7 and O8": "6 Mg at 2.08 to 2.13 Å"}, "shortest_distances_of_other_pairs_Å": {"Cu–Mg": 2.93, "Mg–Mg": 2.94, "Mg–Al": 2.98}, "lowest_mixture_of_other_formulas": [{"formula": "MgO", "space_group": "Fm-3m", "share_of_atoms": 0.922, "formation_energy_eV_per_atom": -2.973, "structure_is_from": "the Materials Project"}, {"formula": "MgAl2O4", "space_group": "Fd-3m", "share_of_atoms": 0.055, "formation_energy_eV_per_atom": -3.254, "structure_is_from": "the Materials Project"}, {"formula": "CuO", "space_group": "C2/c", "share_of_atoms": 0.016, "formation_energy_eV_per_atom": -0.771, "structure_is_from": "the Materials Project"}, {"formula": "Cu", "share_of_atoms": 0.008}], "energy_above_that_mixture_meV_per_atom": 31}, "notes_on_the_results": {"notes": ["Through its 6 O, Cu shares edges with 12 Mg, and corners with 6 Mg. Through its 6 O, each Mg shares edges with 0 to 1 Cu, 10 to 12 Mg and 0 to 1 Al, and corners with 0 to 2 Cu, 2 to 6 Mg (Mg–O–Mg 171 to 180°) and 0 to 2 Al. Through its 6 O, Al shares edges with 12 Mg, and corners with 6 Mg.", "Another structure of this formula, one from the Materials Project in space group P4/mmm too but with its atoms arranged differently, lies 6 meV per atom below the crystal. That structure has a formation energy of −2.905 eV per atom and 9.3 Å³ per atom, and is listed with 64 atoms in its primitive cell. On its own mesh of k-points, that structure's gap is 2.0 eV in r²SCAN.", "No moments survive from a start with parallel spins.", "Whether the band gap is direct is left open, since the calculated cell is nearly 32 copies of a smaller one, whose bands it folds together."]}, "run_times": {"relaxation_and_ground_state": ["The learned potential PET-MAD, first guess at the structure, which DFT may not use (64 atoms): 12 s on 4 vCPUs (AMD EPYC).", "r²SCAN single point, 2 runs (64 atoms): 16 s (3×3×3 k-mesh, spin-polarised) and 22 s (5×5×5 k-mesh) on 16 vCPUs (AMD EPYC).", "r²SCAN relaxation (64 atoms, 3×3×3 k-mesh, 4 steps): 16 s on 16 vCPUs (AMD EPYC).", "r²SCAN single point with band energies, 2 runs (64 atoms, 3×3×3 k-mesh): 23 s (bands at 28 k-points) and 42 s (bands at 52 k-points) on 16 vCPUs (AMD EPYC).", "Together these used 33 vCPU-minutes."]}}